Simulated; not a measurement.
{"subject": "Segregation of P in place of Ni to the Σ9 (221)[1-10] symmetric tilt boundary of NiAl (CsCl type)", "series": ["Guests in place of Ni at the Σ9 (221)[1-10] symmetric tilt boundary of NiAl (CsCl type), in which the guest changes", "P in place of Ni at the grain boundaries of NiAl (CsCl type), in which the boundary changes"], "method": "Plane-wave PAW r²SCAN, at a cutoff of 480 eV, with no spin–orbit coupling, zero-point energy or entropy. The periodic cell has 168 sites and one guest for every 0.74 nm² of the boundary, 8.6 Å from its images. Its size is fixed, and its second boundary, whose atoms are held, is 13.9 Å away. The learned potential PET-MAD proposed forms at the boundary from 48 starts. r²SCAN relaxed 6 of those forms, mostly the likeliest to be lowest. The perfect crystal, in a cell of 128 sites, was searched likewise. Throughout, the perfect crystal included, the guest replaces one Ni atom. It may prefer another sort of site, which isn't compared here. A guest beside a vacancy wasn't tried, and a large one may lie lower there. Relaxations ran to 0.015 eV/Å, looser than the program's default, on 5 k-points with a Gaussian smearing of 0.25 eV. Each energy is a single point on 30 k-points, at a smearing of 0.15 eV, with a search for lower electronic states, extrapolated to no smearing. In those the program solves a few k-points and interpolates to the rest, which isn't its default, and the search's trials take a coarser mesh. The other cells' meshes are about as dense. The other methods are such single points on r²SCAN's lowest structures, scaled to their own volume of NiAl: PBEsol (360 eV, lengths × 0.9993) and RPBE (360 eV, lengths × 1.0186). Neighbours are an element's atoms up to 1.25 times as far as its nearest. A segregation energy is a form's energy less that of the guest's lowest form in the perfect crystal, so a negative one means that the boundary binds it. Whether the guest would dissolve or precipitate isn't tested.", "known_errors": "In our tests on 6 cases in conducting compounds, twice the area moved the lowest segregation energy by 0.03 eV on average (3% of the mean size, and at most 0.05 eV), and the change in the work of separation by 0.02 eV on average (2% of the mean size, and at most 0.03 eV). Harder searches on other potentials found a form over 0.05 eV lower, in the bulk or at the boundary, in 1 of 20 random cases, and on the faces in 1 of 20. The wider cells were of NiAl, RuAl and TiN, the searches were in those, ZrN and TaN, and neither had a silicide or an antisite.", "lab_check": "Too few measurements could be compared to pass or fail our segregation energies in conducting compounds. Against the only one, a loosely measured free energy in NiAl, r²SCAN bound the guest too strongly, by 438% of the measured size.", "clean_boundary": {"method": "r²SCAN", "crystal": "CsCl type", "sigma": 9, "disorientation_deg": 38.94, "energy_J_m2": 1.198, "excess_volume_A": 0.5, "roomiest_hole_radius_A": 2.11, "roomiest_hole_radius_in_the_bulk_A": 1.6, "repeat_in_coincidence_cells": 1, "found_by": "A search of 5,180 trials on interatomic potentials, ranked by the learned PET-MAD, varied the grains' slide, the boundary's number of atoms and its repeat, at the crystal's composition. r²SCAN relaxed the lowest candidates, and this is the lowest of those that ended soundly, or the simplest that ties with it. Another form lies within 3% of its energy."}, "in_the_perfect_crystal": [{"form": "in place of Ni", "r²SCAN": {"site_without_the_guest": {"neighbours": "8 Al at a mean 2.48 Å and 6 Ni at a mean 2.86 Å", "Voronoi_volume_A3": 11.7}, "guest_to_neighbours_A": {"Al": [2.55, 2.55, 2.55, 2.55, 2.55, 2.55, 2.56, 2.56], "Ni": [2.88, 2.89, 2.89, 2.9, 2.9, 2.9]}, "guest_Voronoi_volume_A3": 12.6, "largest_move_of_the_host_A": 0.08, "guest_Bader_charge_e": -2.03}}], "at_the_boundary": [{"form": "in place of Ni, 1.3 Å from the plane", "such_places_per_nm2": 4.06, "r²SCAN": {"site_without_the_guest": {"neighbours": "7 Al at a mean 2.54 Å and 4 Ni at a mean 2.56 Å", "Voronoi_volume_A3": 12.0}, "guest_to_neighbours_A": {"Ni": [2.2, 2.32, 2.48, 2.49], "Al": [2.49, 2.52, 2.72, 2.73, 2.78, 2.78, 2.98]}, "guest_Voronoi_volume_A3": 12.6, "largest_move_of_the_host_A": 0.23, "guest_Bader_charge_e": -1.56, "segregation_energy_eV": -1.77}}, {"form": "in place of Ni, 1.4 Å from the plane (the tightest site)", "such_places_per_nm2": 4.06, "r²SCAN": {"site_without_the_guest": {"neighbours": "7 Al at a mean 2.55 Å and 5 Ni at a mean 2.57 Å", "Voronoi_volume_A3": 11.5}, "guest_to_neighbours_A": {"Ni": [2.16, 2.27, 2.38, 2.39], "Al": [2.52, 2.54, 2.54, 2.7, 2.71, 2.83, 2.97]}, "guest_Voronoi_volume_A3": 11.5, "largest_move_of_the_host_A": 0.19, "guest_Bader_charge_e": -1.59, "segregation_energy_eV": -1.68}}, {"form": "in place of Ni, 2.8 Å from the plane", "such_places_per_nm2": 4.06, "r²SCAN": {"site_without_the_guest": {"neighbours": "7 Al at a mean 2.47 Å and 5 Ni at a mean 2.72 Å", "Voronoi_volume_A3": 11.8}, "guest_off_that_site_A": 0.38, "guest_to_neighbours_A": {"Ni": [2.17, 2.32], "Al": [2.49, 2.54, 2.54, 2.54, 2.71, 2.71, 2.74]}, "guest_Voronoi_volume_A3": 12.8, "largest_move_of_the_host_A": 0.36, "guest_Bader_charge_e": -1.76, "segregation_energy_eV": -1.17}}, {"form": "in place of Ni, 1.6 Å from the plane (the roomiest site)", "such_places_per_nm2": 4.06, "r²SCAN": {"site_without_the_guest": {"neighbours": "8 Al at a mean 2.54 Å and 5 Ni at a mean 2.81 Å", "Voronoi_volume_A3": 12.2}, "guest_to_neighbours_A": {"Ni": [2.37, 2.38, 2.5], "Al": [2.42, 2.53, 2.53, 2.53, 2.8, 2.8, 2.86, 2.89]}, "guest_Voronoi_volume_A3": 13.0, "largest_move_of_the_host_A": 0.29, "guest_Bader_charge_e": -1.78, "segregation_energy_eV": -1.07}}, {"form": "in place of Ni, 2.7 Å from the plane", "such_places_per_nm2": 4.06, "r²SCAN": {"site_without_the_guest": {"neighbours": "7 Al at a mean 2.46 Å and 5 Ni at a mean 2.71 Å", "Voronoi_volume_A3": 11.7}, "guest_off_that_site_A": 0.36, "guest_to_neighbours_A": {"Ni": [2.23, 2.37], "Al": [2.4, 2.57, 2.57, 2.62, 2.65, 2.65, 2.69]}, "guest_Voronoi_volume_A3": 12.9, "largest_move_of_the_host_A": 0.33, "guest_Bader_charge_e": -1.83, "segregation_energy_eV": -0.95}}, {"form": "in place of Ni, 1.4 Å from the plane", "such_places_per_nm2": 4.06, "r²SCAN": {"site_without_the_guest": {"neighbours": "8 Al at a mean 2.53 Å and 4 Ni at a mean 2.68 Å", "Voronoi_volume_A3": 11.9}, "guest_to_neighbours_A": {"Ni": [2.38, 2.38, 2.44, 2.89], "Al": [2.4, 2.56, 2.56, 2.57, 2.59, 2.59, 2.95]}, "guest_Voronoi_volume_A3": 12.3, "largest_move_of_the_host_A": 0.22, "guest_Bader_charge_e": -1.78, "segregation_energy_eV": -0.66}}], "lowest_form": {"segregation_energy_eV": {"r²SCAN": -1.77, "PBEsol": -1.58, "RPBE": -1.46}, "agreement": "The methods agree on the sign. In r²SCAN, PBEsol and RPBE the boundary binds the guest. They span 0.31 eV, or 18% of the largest."}, "cohesion": {"method": "The cell is parted at a weak cut, though not the weakest, by 13 Å of vacuum, with a dipole correction, and relaxed. The change in the work of separation is the guest's energy on the faces less that in its lowest form at the boundary (Rice and Wang's measure), so a positive one strengthens it and a negative one embrittles it. This is ideal brittle parting, with no plasticity, and it matters only as far as the guest gathers there. r²SCAN relaxed 2 of the potential's forms on the faces.", "lab_check": "Too few measurements could be compared to pass or fail our changes to cohesion in conducting compounds. r²SCAN had the right sign for 0 of 2 guests that mechanical tests find to strengthen NiAl's boundaries, or for 2 of 2 with the guest left where the cut finds it. No other compound was checked.", "with_the_guest_in_its_lowest_form_on_or_just_under_either_face": {"form": "in place of Ni, 0.3 Å beyond the outermost plane of a face that ends in Ni", "r²SCAN": {"site_without_the_guest": {"neighbours": "4 Al at a mean 2.41 Å and 2 Ni at a mean 2.56 Å"}, "guest_off_that_site_A": 0.35, "guest_to_neighbours_A": {"Ni": [2.32, 2.32], "Al": [2.42, 2.47, 2.88, 2.88]}, "largest_move_of_the_host_A": 0.23, "guest_Bader_charge_e": -1.38, "change_in_work_function_eV": 0.12, "segregation_energy_eV": -3.95}, "change_in_work_of_separation_eV_per_guest": {"r²SCAN": -2.18, "PBEsol": -1.97, "RPBE": -1.87}, "at_this_coverage": {"r²SCAN": {"J_m2": -0.47, "percent_of_the_clean_work": -11.7}}, "agreement": "The methods agree on the sign. In r²SCAN, PBEsol and RPBE it lowers the work of this parting, which may not be the easiest. They span 0.31 eV, or 14% of the largest."}, "with_the_guest_left_where_that_cut_finds_it": "the same form"}, "structure": {"about": "The lowest form at the boundary, relaxed in r²SCAN, in Å, from the guest outwards. The boundary is normal to z.", "cell": [[6.075, 6.075, 0.0], [-6.075, 6.075, 0.0], [0.0, 0.0, 27.729]], "atoms": "P 0.00 0.00 0.00; Ni 0.00 0.59 2.12; Ni 0.00 -1.94 1.28; Ni -1.89 1.61 0.02; Al 0.00 -2.21 -1.15; Ni 1.90 1.61 0.02; Al 0.00 1.94 -1.61; Al -2.15 -0.59 1.56; Al 2.16 -0.59 1.56; Al -2.18 -0.08 -1.72; Al 2.18 -0.08 -1.72; Al 0.00 2.83 0.92; Al 0.00 -1.17 -3.64; Al 0.00 -1.31 3.65; Al -2.02 2.02 2.67; Al 2.02 2.02 2.67; Ni -4.04 0.07 -0.06; Ni 4.04 0.07 -0.06; Al -2.06 -3.40 0.90; Al 2.06 -3.40 0.90; Ni -2.03 2.25 -2.75; Ni 2.03 2.24 -2.75; Ni -2.01 -2.19 -2.84; Ni 2.01 -2.19 -2.84; Ni 0.00 -4.33 0.01; Ni -2.02 0.03 4.07; Ni 2.02 0.03 4.07; Al -2.03 3.94 -1.05; Al 2.04 3.94 -1.05; Ni -2.03 -2.61 3.15; Ni 2.03 -2.61 3.15; Ni -2.02 0.17 -4.15; Ni 2.02 0.17 -4.15; Al 0.00 1.64 -4.34; Ni -2.00 4.03 1.38; Ni 2.01 4.03 1.38; Ni 0.00 3.49 3.19; Al -4.07 1.84 -1.59; Al 4.07 1.84 -1.59; Ni -4.08 0.67 2.33; Ni 4.09 0.67 2.33; Al 0.00 1.39 4.56; Ni 0.00 -3.85 -2.82; Al 0.00 -4.01 2.65; Ni 0.00 3.89 -2.94; Al -4.05 -1.18 -3.63; Al 4.05 -1.18 -3.63; Al -4.06 -1.31 3.68; Al 4.06 -1.31 3.68; Al 0.00 5.57 1.42; Ni 0.00 -0.41 -5.94; Ni 0.00 -3.20 -5.12; Ni 0.00 -0.64 6.01; Ni 0.00 -3.34 5.04; Ni -2.00 2.73 5.06; Ni 2.01 2.73 5.06; Al -2.02 -1.84 -5.45; Al 2.03 -1.84 -5.45; Al -4.04 1.64 -4.35; Al 4.05 1.64 -4.35; Al 0.00 5.96 -1.64; Ni -2.02 2.87 -5.09; Ni 2.02 2.87 -5.10; Al -2.03 -1.99 5.54; Al 2.03 -1.99 5.54; Al -4.04 1.41 4.61; Al 4.05 1.41 4.61; Al -2.02 0.69 6.48; Al 2.02 0.69 6.48; Al -2.02 0.90 -6.46; Al 2.03 0.90 -6.46; Al 0.00 4.09 5.56; Al 0.00 4.24 -5.47; Ni -4.04 -0.41 -5.94; Ni 4.05 -0.41 -5.94; Ni 0.00 -5.92 -4.16; Ni 0.00 2.25 -6.89; Ni 0.00 -6.01 4.10; Ni 0.00 2.05 7.00; Ni -4.05 -0.64 6.05; Ni 4.06 -0.64 6.05; Al 0.00 -2.46 -7.41; Al 0.00 -2.67 7.42; Ni -2.02 -3.82 -6.88; Ni 2.03 -3.82 -6.88; Ni -2.02 -1.12 -7.84; Ni 2.03 -1.12 -7.84; Al 0.00 -5.18 -6.46; Ni -2.02 -1.36 7.94; Ni 2.03 -1.36 7.94; Ni -2.03 -4.02 7.01; Ni 2.03 -4.02 7.01; Al 0.00 0.23 -8.33; Al 0.00 0.05 8.41; Al -2.02 3.40 7.43; Al 2.02 3.40 7.43; Al 0.00 -5.37 6.49; Al -2.02 3.62 -7.40; Al 2.03 3.62 -7.40; Ni -2.02 1.41 8.79; Ni 2.02 1.41 8.79; Ni -2.02 1.59 -8.83; Ni 2.03 1.59 -8.83; Ni 0.00 4.72 7.95; Al -4.05 0.23 -8.33; Al 4.05 0.23 -8.33; Ni 0.00 4.95 -7.85; Al -4.05 0.06 8.42; Al 4.05 0.06 8.42; Al 0.01 2.93 -9.29; Al 0.00 2.66 9.52; Ni 0.00 -4.48 -8.83; Ni 0.00 -1.95 9.73; Ni 0.00 -4.65 8.79; Ni 0.01 -1.78 -9.80; Al -2.02 -3.15 -9.29; Al 2.03 -3.15 -9.29; Al -2.02 -3.41 9.52; Al 2.03 -3.41 9.52; Al -2.02 -0.43 -10.20; Al 2.03 -0.43 -10.20; Al -2.02 -0.63 10.27; Al 2.03 -0.63 10.27; Ni -4.05 -1.95 9.73; Ni 4.05 -1.95 9.73; Ni 0.00 0.86 -10.71; Ni -4.05 -1.78 -9.80; Ni 4.06 -1.78 -9.80; Ni 0.01 0.44 10.93; Ni -2.02 2.05 11.11; Ni 2.03 2.05 11.11; Ni -4.04 0.86 -10.71; Ni 4.05 0.86 -10.71; Al 0.00 5.44 10.28; Al -2.02 2.32 -11.23; Al 2.03 2.32 -11.23; Al 0.01 5.65 -10.21; Ni -4.04 0.44 10.93; Ni 4.06 0.44 10.93; Ni 0.01 -4.03 11.11; Al 0.01 -3.76 -11.23; Ni -2.02 -2.35 -11.58; Ni 2.03 -2.35 -11.58; Ni 0.01 3.72 -11.58; Al 0.01 -1.65 12.22; Al 0.01 2.48 12.26; Al 0.01 -1.20 -12.49; Ni -2.02 0.27 -12.50; Ni 2.03 0.27 -12.50; Al -2.02 -3.60 12.26; Al 2.03 -3.60 12.26; Al -2.02 0.37 12.81; Al 2.03 0.37 12.81; Al -4.04 -1.65 12.22; Al 4.06 -1.65 12.22; Al 0.01 1.64 -12.96; Al -4.05 -1.20 -12.49; Al 4.06 -1.20 -12.49; Al -4.04 1.65 -12.96; Al 4.06 1.65 -12.95; Ni 0.00 -5.80 -12.50; Al 0.01 -5.71 12.81; Ni -2.02 -1.82 13.78; Ni 2.03 -1.82 13.78; Ni -2.02 2.60 13.84; Ni 2.03 2.60 13.84; Ni 0.01 -3.48 13.84; Ni 0.01 4.26 13.78"}, "run_times": ["relaxations with the learned potential PET-MAD, which propose the guest's sites, 3 runs (128 to 168 atoms): 58 to 169 s each on 16 vCPUs (AMD EPYC, Intel Xeon).", "r²SCAN relaxation, 10 runs (128 to 168 atoms): 86 to 908 s each on 8 vCPUs (AMD EPYC, Intel Xeon).", "r²SCAN single point, with a search for lower electronic states, in the DFT code, 2 runs (128 atoms): 30 to 37 s each on one H200.", "PBEsol stresses of the perfect crystal, for its lattice, in the DFT code (2 atoms): 5 s on 16 vCPUs (AMD EPYC).", "PBEsol single point, with a search for lower electronic states, in the DFT code, 3 runs (128 to 168 atoms): 17 to 27 s each on one H200.", "PBEsol single point, with a search for lower electronic states, in the DFT code, 2 runs (128 to 168 atoms): 56 to 213 s each on 16 vCPUs (AMD EPYC).", "RPBE stresses of the perfect crystal, for its lattice, in the DFT code (2 atoms): 7 s on 16 vCPUs (AMD EPYC).", "RPBE single point, with a search for lower electronic states, in the DFT code, 2 runs (128 to 168 atoms): 18 to 24 s each on one H200.", "RPBE single point, with a search for lower electronic states, in the DFT code, 2 runs (128 to 168 atoms): 88 to 350 s each on 16 vCPUs (AMD EPYC).", "r²SCAN single point, with a search for lower electronic states, in the DFT code, 7 runs (168 atoms): 582 to 2,748 s each on 16 vCPUs (AMD EPYC, Intel Xeon).", "r²SCAN relaxation (168 atoms): 17 s on one H200.", "r²SCAN relaxation, 3 runs (168 atoms): 357 to 936 s each on 16 vCPUs (Intel Xeon).", "r²SCAN single point, with a search for lower electronic states, in the DFT code, 2 runs (168 atoms): 75 to 88 s each on one H100.", "PBEsol single point, with a search for lower electronic states, in the DFT code (168 atoms): 32 s on one H100.", "RPBE single point, with a search for lower electronic states, in the DFT code, 2 runs (168 atoms): 28 to 30 s each on one H100."]}